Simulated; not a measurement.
{"formula": "Na2Ga3Sb3", "space_group": "Pnma", "property": "spin–orbit splittings at the band edges", "method": {"name": "r²SCAN with spin–orbit coupling", "program": "dft", "known_error": "In our tests on 11 semiconductors with no atom heavier than tellurium, r²SCAN's split-off energies were typically 5% under the measured ones (in Carrier and Wei, arXiv:cond-mat/0403409), while its gaps are usually too narrow, and its spin splittings have had only one test against measurement (Sakano et al., arXiv:1205.3005)."}, "notes": ["The bands, and so the gap, were made self-consistent with spin–orbit coupling, with no atom moved.", "The crystal has an inversion, which with time reversal keeps every level twofold, so no band's spins are split.", "Coordinates of k are in the reciprocal axes of the conventional cell.", "The remaining notes are on the crystal's structure and ground state.", "Without spin–orbit coupling, a narrow gap in r²SCAN+rVV10 of a compound of Sb, Te, Hg or Tl can be too wide as well as too narrow."], "structure": {"cell": {"a": 26.727, "b": 4.283, "c": 7.23}, "sites": [["Na", "4c", 0.0032, 0.25, 0.2213], ["Na", "4c", 0.183, 0.25, 0.2503], ["Ga", "4c", 0.1223, 0.25, 0.8968], ["Ga", "4c", 0.2923, 0.25, 0.0677], ["Ga", "4c", 0.3814, 0.25, 0.9521], ["Sb", "4c", 0.0718, 0.25, 0.5861], ["Sb", "4c", 0.2197, 0.25, 0.792], ["Sb", "4c", 0.4071, 0.25, 0.59]], "relaxed_in": "r²SCAN+rVV10", "starting_structure": "a calculated one from the Materials Project"}, "values": {"r²SCAN_gap_without_the_coupling_eV": 0.63, "r²SCAN_gap_with_the_coupling_eV": 0.56, "valence_top_at": "Γ", "conduction_bottom_at": "near k = (0, 0, 0.08)", "valence_spin_splitting_meV": 0, "valence_spin_splitting_coefficient_α_eV_Å": 0, "conduction_spin_splitting_meV": 0, "conduction_spin_splitting_coefficient_α_eV_Å": 0}, "ground_state": {"method": "r²SCAN+rVV10", "program": "dft", "energy_above_hull_meV_per_atom": 0, "magnetic_order": "none"}, "notes_on_the_results": {"notes": ["Without the coupling, neither edge is a threefold level that lies clear of the other bands, so no split-off energy is given."]}, "run_times": {"this_property": ["r²SCAN single point (32 atoms, 18 k-points): 23 s on 4 vCPUs (Intel Xeon).", "r²SCAN single point (32 atoms, 48 k-points): 11 s on 16 vCPUs (AMD EPYC).", "r²SCAN single point with band energies, 4 runs (32 atoms, 30 k-points): from 11 s (bands at 4 k-points) to 33 s (bands at 54 k-points) on 16 vCPUs, summing to 71 s.", "r²SCAN+SOC single point with band energies (32 atoms, 24 k-points, with a search for the band edges over many further k-points): 47 s on 16 vCPUs (AMD EPYC).", "Together these used 36 vCPU-minutes."]}}